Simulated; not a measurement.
{"formula": "PdPt2Bi4", "space_group": "C2/m", "property": "relaxed structure and formation energy", "method": {"name": "r²SCAN+rVV10", "program": "dft"}, "notes": ["A learned potential took the relaxation's first steps, and DFT finished it. No distortion of lower symmetry was looked for, except any that an order of spins or orbitals brings, so the crystal may be unstable against one.", "The values with spin–orbit coupling rest on a further run, with no atom moved. All the others leave it out. In our tests on four compounds of Pb, formation energies lay 0.12 eV per atom below measured enthalpies on average without the coupling, and 0.03 below with it.", "The hull is built from a list of measured and predicted phases of these elements, in the same method. Most of those were relaxed by a learned potential and then loosely by DFT, which in a few left the potential's cell as it was.", "In our tests the cohesive energies of 22 transition metals missed by 0.4 eV per atom on average, and a compound carries its elements' errors in proportion.", "Without spin–orbit coupling, which lowers free atoms of Tl, Pb, Bi and Po, the cohesive energy is too high.", "The states at the Fermi level are averaged over about 0.1 eV.", "A label such as Bi1 counts that element's sites, in the structure's order.", "The formation energy is relative to fcc Pd (ferromagnetic in r²SCAN+rVV10, unlike the real metal; the moments lower that metal by about 10 meV per Pd atom), fcc Pt and rhombohedral Bi.", "Our list of phases has no other structure of this formula, so none was compared."], "structure": {"cell": {"a": 13.273, "b": 4.215, "c": 7.175, "beta": 121.36}, "sites": [["Pd", "2a", 0, 0, 0], ["Pt", "4i", 0.2537, 0, 0.2663], ["Bi", "4i", 0.1206, 0, 0.4659], ["Bi", "4i", 0.3692, 0, 0.0349]], "relaxed_in": "r²SCAN+rVV10", "before_relaxation": {"source": "a calculated one from the Alexandria database", "space_group": "C2/m", "cell": {"a": 13.446, "b": 4.275, "c": 7.314, "beta": 121.53}, "sites": [["Pd", "2a", 0, 0, 0], ["Pt", "4i", 0.2534, 0, 0.2645], ["Bi", "4i", 0.123, 0, 0.4661], ["Bi", "4i", 0.3689, 0, 0.0348]]}}, "values": {"formation_energy_eV_per_atom": -0.269, "energy_above_hull_meV_per_atom": 16, "cohesive_energy_eV_per_atom": 4.11, "band_gap_eV": 0.0, "states_at_fermi_level_per_eV_per_atom": 0.47, "unenhanced_sommerfeld_coefficient_mJ_per_K2_per_mol_of_atoms": 1.11, "density_g_per_cm3": 12.91, "volume_Å3_per_atom": 24.48, "magnetic_order": "none", "formation_energy_with_spin_orbit_eV_per_atom": -0.191, "band_gap_with_spin_orbit_eV": 0.0, "states_at_fermi_level_with_spin_orbit_per_eV_per_atom": 0.44, "dimensions_of_bonding": 3, "is_polar": false, "nearest_neighbours_Å": {"Pt–Bi": 2.75, "Pd–Bi": 2.82}, "neighbours": {"Pd": "6 Bi (4 at 2.82 and 2 at 2.86 Å) and 2 Pt at 2.88 Å", "Pt": "6 Bi at 2.75 to 2.85 Å and 1 Pd at 2.88 Å", "Bi1": "3 Pt (2 at 2.75 and 1 at 2.79 Å) and 1 Pd at 2.86 Å", "Bi2": "3 Pt (1 at 2.78 and 2 at 2.85 Å) and 2 Pd at 2.82 Å"}, "shortest_distances_of_other_pairs_Å": {"Bi–Bi": 3.48}, "lowest_mixture_of_other_formulas": [{"formula": "PdPtBi2", "space_group": "P-3m1", "share_of_atoms": 0.571, "formation_energy_eV_per_atom": -0.294, "structure_is_from": "the Materials Project"}, {"formula": "PtBi2", "space_group": "Pbca", "share_of_atoms": 0.429, "formation_energy_eV_per_atom": -0.274, "structure_is_from": "the Materials Project"}], "energy_above_that_mixture_meV_per_atom": 16}, "notes_on_the_results": {"notes": ["The relaxed crystal is itself among the listed phases, one from Alexandria.", "No lower state came from starting with parallel spins."], "on_the_method": {"known_error": "On compounds with a large volume per atom in our tests, it missed measured formation enthalpies by 0.06 eV per atom and volumes by 1.7% on average. Its competing phases and elements may have used any of our builds. Put on one zero, their energies agreed within 0.13 meV per atom in nine of ten, but about one magnetic run in fifty ended in another state."}}, "run_times": {"relaxation_and_ground_state": ["The learned potential PET-MAD, first guess at the structure, which DFT may not use (7 atoms): 13 s on 4 vCPUs (AMD EPYC).", "r²SCAN+rVV10 single point, 2 runs (7 atoms): 11 s (200 k-points, light settings) and 22 s (48 k-points, spin-polarised) on 4 vCPUs (Intel Xeon).", "r²SCAN+rVV10 single point, 3 runs (7 atoms): from 14 s (200 k-points, spin-polarised, light settings) to 19 s (540 k-points) on 16 vCPUs (Intel Xeon), summing to 48 s.", "r²SCAN+rVV10 relaxation, 2 runs (7 atoms): 10 s (225 k-points, 6 steps) and 15 s (540 k-points, 4 steps) on 16 vCPUs (Intel Xeon).", "r²SCAN+rVV10 single point with band energies (7 atoms, 288 k-points, bands at 386 k-points): 25 s on 16 vCPUs (Intel Xeon).", "r²SCAN+rVV10 single point with density of states (7 atoms, 135 k-points, 1,080-point k-mesh for the density of states): 21 s on 16 vCPUs (Intel Xeon).", "r²SCAN+rVV10+SOC single point with density of states (7 atoms, 135 k-points, 1,080-point k-mesh for the density of states): 85 s on 16 vCPUs (Intel Xeon).", "Together these used 57 vCPU-minutes."]}}